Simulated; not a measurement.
{"formula": "Li3UV2S6", "space_group": "C2/m", "property": "band gap", "method": {"name": "HSE06, without phonons or spin–orbit coupling", "program": "dft", "known_error": "We have no test on such magnets, and in our tests on four magnetic dioxides of actinides HSE06 missed the measured gap by 0.3 eV on average."}, "notes": ["The least direct gap is taken within one spin.", "HSE06's band edges were sought on its k-mesh, at points where the ground state's bands lie at or near their edges, and where its own levels pointed to a narrower gap. So a place that symmetry doesn't fix is usually taken from those bands, and is only rough.", "HSE06 can open a false gap in a magnetic chalcogenide, pnictide or intermetallic compound of V, Cr, Fe, Co or Ni that is really a metal, or make a real gap far too wide: in one of our tests three times the measured one.", "Spin–orbit coupling, which is left out, splits a partly filled f shell, and may change this gap markedly.", "Coordinates of k are in the reciprocal axes of the conventional cell.", "The remaining notes are on the crystal's structure and ground state.", "A partly filled 5f shell has several states in r²SCAN, and a calculation can end in one that is up to 0.1 eV per atom above the lowest, with another gap and another ranking of the magnetic orders.", "The ground state's moments on uranium are the spins alone, without the orbital moments that spin–orbit coupling brings. The real moments on uranium, and their order, may be quite different, or they may vanish.", "r²SCAN puts the filled 5f levels of uranium too high and the empty ones too low, so the real gap may be much wider than r²SCAN's.", "r²SCAN can choose the wrong magnetic order, or give one to a crystal that really has none."], "caution": "The crystal's structure or ground state is in some doubt; see the notes after the results.", "values": {"band_gap_eV": 1.36, "gap_type": "indirect", "valence_top_at": "near k = (0.01, 0.42, 0.48)", "conduction_bottom_at": "zone-boundary point k = (0, 1, 0.5)", "least_direct_gap_eV": 1.49, "least_direct_gap_at": "near k = (0.01, 0.6, −0.5)", "band_gap_with_spin_orbit_eV": null}, "structure": {"cell": {"a": 6.315, "b": 10.937, "c": 6.471, "beta": 108.95}, "sites": [["Li", "2a", 0, 0, 0], ["Li", "4g", 0, 0.3328, 0], ["U", "2d", 0, 0.5, 0.5], ["V", "4h", 0, 0.1667, 0.5], ["S", "4i", 0.2278, 0, 0.7387], ["S", "8j", 0.2451, 0.1759, 0.2629]], "relaxed_in": "r²SCAN", "starting_structure": "a calculated one from the Alexandria database"}, "ground_state": {"method": "r²SCAN", "program": "dft", "energy_above_hull_meV_per_atom": 0, "band_gap_eV": 0.55, "band_gap_with_spin_orbit_eV": 0.5, "magnetic_order": "ferromagnetic", "kind_of_order_is_decided_in_this_method": false}, "notes_on_the_results": {"notes": ["Both edges belong to the majority spin.", "HSE06 with spin–orbit coupling isn't set up here for magnets. The change that the coupling makes in r²SCAN would leave a gap of 1.31 eV, but what it does to this partly filled shell there needn't hold in HSE06.", "The remaining notes are on the crystal's structure and ground state.", "The magnetic order is undecided, since the lowest states are too close to rank with confidence.", "The gap depends on the order: in r²SCAN and on the same k-points, another state, with opposed spins and no net moment, has a gap that is 0.09 eV wider."]}, "run_times": {"this_property": ["HSE06 single point with band energies (12 atoms, 36 k-points, bands at 8 k-points, spin-polarised): 11 min on 16 vCPUs (Intel Xeon).", "PBEsol+U single point, 2 runs (12 atoms, 18 k-points, spin-polarised): 19 to 82 s each on 4 vCPUs (Intel Xeon).", "PBEsol+U search for the lowest filling of the orbitals (12 atoms, 18 k-points, spin-polarised, light settings): 5.1 min on 4 vCPUs (Intel Xeon).", "HSE06 single point with band energies, with its SCF unconverged, 2 runs (12 atoms, 36 k-points, bands at 8 k-points, spin-polarised): 97 s to 2.0 min each on 16 vCPUs.", "Together these used 4.3 vCPU-hours."]}}